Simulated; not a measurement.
{"formula": "Rb2P2S6", "space_group": "Immm", "property": "effective masses", "method": {"name": "r²SCAN+rVV10 without spin–orbit coupling or phonons, as the bare bands' conductivity masses, averaged over each edge's carriers at 300 K", "program": "The DFT code and BoltzTraP2 26.3.1", "known_error": "In our tests against HSE06 with spin–orbit coupling, r²SCAN's mean masses were 8% off for the electrons of 12 semiconductors and 13% off for the holes of nine, which were mostly too light."}, "notes": ["A carrier's mass is the harmonic mean over directions.", "The distance to the next band is the least at one k-point, among the states within 0.1 eV of the edge.", "Coordinates of k are in the reciprocal axes of the conventional cell.", "The remaining notes are on the crystal's structure and ground state.", "The gap in r²SCAN+rVV10 is typically 20 to 30% too narrow, by our tests."], "values": {"electron_mass_mₑ": 0.9, "electron_masses_by_direction_mₑ": {"along c": 0.61, "along a": 0.74, "along b": 2.8}, "electron_density_of_states_mass_mₑ": 2.0, "effective_density_of_conduction_states_at_300_K_per_cm3": 7e+19, "conduction_bottom_at": "zone-boundary point k = (0, 0.5, 0.5)", "distance_to_the_next_conduction_band_eV": 0.68, "hole_mass_mₑ": 1.2, "hole_masses_by_direction_mₑ": {"along a": 0.6, "along c": 1.2, "along b": 10}, "hole_density_of_states_mass_mₑ": 3.3, "effective_density_of_valence_states_at_300_K_per_cm3": 1.5e+20, "valence_top_at": "near k = (0, 0, 0.32)", "distance_to_the_next_valence_band_eV": 0.14}, "structure": {"cell": {"a": 6.932, "b": 8.335, "c": 9.225}, "sites": [["Rb", "4g", 0, 0.2632, 0], ["P", "4i", 0, 0, 0.34], ["S", "4h", 0, 0.1876, 0.5], ["S", "8m", 0.2445, 0, 0.2304]], "relaxed_in": "r²SCAN+rVV10", "starting_structure": "a calculated one from the Materials Project"}, "ground_state": {"method": "r²SCAN+rVV10", "program": "dft", "energy_above_hull_meV_per_atom": 0, "magnetic_order": "none"}, "run_times": {"this_property": ["r²SCAN+rVV10 single point with band energies (10 atoms, 45 k-points, bands at 46 k-points): 7 s on 4 vCPUs (AMD EPYC).", "r²SCAN+rVV10 single point with band energies, 4 runs (10 atoms, 45 k-points): from 8 s (bands at 255 k-points) to 10 s (bands at 320 k-points) on 16 vCPUs (AMD EPYC), summing to 37 s.", "BoltzTraP2, band interpolation and Boltzmann transport (10 atoms, 4 bands, 466 irreducible k-points): 5 s on 4 vCPUs (AMD EPYC).", "Together these used 11 vCPU-minutes."]}}